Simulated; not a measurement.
{"formula": "BiO(IO3)", "space_group": "Pca2_1", "property": "lattice thermal conductivity", "of": {"temperature_K": 600}, "method": {"name": "the phonons' Boltzmann equation with three-phonon, four-phonon and isotope scattering, and wave-like tunnelling between branches, on forces from r²SCAN+rVV10", "program": "The DFT code, phono3py 4.13 and FourPhonon 1.3, with our own scripts for the force constants", "known_error": "In our tests near 300 K, some in PBEsol, crystals that were too anharmonic for this method or had imaginary modes came out at 0.3 to 4 times the measured value."}, "notes": ["An element's sites are numbered in the order in which the structure lists them.", "Wavevectors q are in the reciprocal axes of the conventional cell.", "The vibrations are calculated without spin–orbit coupling, which can shift them with such heavy atoms.", "The remaining notes are on the crystal's structure and ground state.", "Without spin–orbit coupling, a wide gap in r²SCAN+rVV10 of an oxide of Bi is typically within about 10% of the measured edge of absorption.", "With spin–orbit coupling a gap in r²SCAN+rVV10 is usually too narrow, so it needn't be nearer the real one than the gap without."], "caution": "Some of these results are doubtful; see the notes after them.", "values": {"conductivity_W_per_m_K": null}, "structure": {"cell": {"a": 5.621, "b": 11.016, "c": 5.702}, "sites": [["Bi", "4a", 0.016, 0.1102, 0], ["I", "4a", 0.0021, 0.368, 0.4776], ["O", "4a", 0.1177, 0.2189, 0.3859], ["O", "4a", 0.1531, 0.7017, 0.227], ["O", "4a", 0.2398, 0.001, 0.7359], ["O", "4a", 0.2418, 0.4315, 0.1342]], "relaxed_in": "r²SCAN+rVV10", "starting_structure": "a measured one from the Crystallography Open Database"}, "ground_state": {"method": "r²SCAN+rVV10", "program": "dft", "energy_above_hull_meV_per_atom": 0, "magnetic_order": "none"}, "notes_on_the_results": {"notes": ["The conductivity isn't settled, since at 600 K the calculated widths of its phonons are on average 8.8% of their frequencies, and we trust this perturbation theory only up to 8%. The fitted force constants give no imaginary phonon.", "Much of the heat would pass by tunnelling between modes, which this method overestimates in a crystal of weakly bound layers, chains or molecules. The solution itself came to 1.12 W/(m K), as a mean over directions. That and the figures below may be far off, and count as no values. In our tests, crystals that were too anharmonic mostly came out at 0.4 to 0.9 times their measured conductivities, but CuI at 4 times. The force constants were fitted to the forces in 70 randomly displaced supercells, with Born charges found by perturbation theory with r²SCAN.", "By direction, the solution came to 1.19 W/(m K) along a, 0.77 along b and 1.40 along c. The lowest isn't settled, since much of it is tunnelling between modes, which this method overestimates across weakly bound layers or chains.", "The heat capacity is 2.65 MJ/(m³ K). In displacements as large as classical thermal motion's, the cubic forces are 21% of the harmonic ones. The strongest bonds set that figure, which says little of a loosely held atom. Over all the modes, most of which carry little heat, the phonons' widths are on average 8.8% of their frequencies. Four-phonon collisions make 19% of the scattering of those that carry the heat.", "Half of the heat is carried by phonons below 40 cm⁻¹, and nine tenths below 327, in a spectrum that reaches 781 and whose widest gap runs from 520 to 624. Half is carried by free paths of over 6.5 nm, in modes that hold 0.75% of the heat capacity. Half is carried by phonons that are faster than 1.9 km/s, and half by those that live longer than 3.6 ps. These medians follow whichever modes still carry the heat, so more scattering can raise them.", "By frequency, in steps of 100 cm⁻¹ from zero, the shares of the heat are 75, 7, 7, 4, 2, 0 and 3%, with 2% above 700. By branch, counted from the lowest at each wavevector, the first 6 carry 23, 21, 20, 2, 2 and 1%, and the other 66 together 31%.", "These are the 8 modes with the largest shares of the heat on this mesh of 315 wavevectors, each with its number of equivalent wavevectors, its frequency, speed and lifetime, and their joint share: branch 3 at q = (0, 1/5, 0), ×2, 22 cm⁻¹, 3.5 km/s, 16 ps, 3.9%; branch 3 at q = (0, 0, 1/7), ×2, 36 cm⁻¹, 4.0 km/s, 7.5 ps, 3.5%; branch 3 at q = (1/9, 0, 0), ×2, 26 cm⁻¹, 3.7 km/s, 12 ps, 3.4%; branch 1 at q = (1/9, 1/5, 0), ×4, 17 cm⁻¹, 1.9 km/s, 24 ps, 3.0%; branch 2 at q = (1/9, 1/5, 1/7), ×8, 26 cm⁻¹, 1.9 km/s, 7.6 ps, 2.1%; branch 1 at q = (1/9, 0, 0), ×2, 15 cm⁻¹, 2.2 km/s, 19 ps, 1.9%; branch 1 at q = (0, 1/5, 1/7), ×4, 21 cm⁻¹, 1.9 km/s, 12 ps, 1.9%; branch 1 at q = (0, 0, 1/7), ×2, 18 cm⁻¹, 2.2 km/s, 13 ps, 1.8%. The modes nearest Γ also stand for the longer waves that the mesh misses, so their shares, and those of the lowest frequencies, depend on the mesh. The four-phonon rates are sampled at random, so the lifetime and share of a mode that is scattered mostly that way can be far off.", "It would be 15% higher without four-phonon scattering, the same with one isotope of each element, and the same by relaxation times. Tunnelling between modes gives 47% of it, or 0.52 W/(m K), which is left out of the shares of the heat above. Our own correction for the longest sound waves, which phono3py's mesh samples poorly, gives 8% of the conductivity. In grains of 100 nm, whose walls scatter every phonon, it is 1.04 W/(m K), or 93% as much. That includes 0.53 W/(m K) of tunnelling, which was calculated again with the walls' scattering added to the modes' widths. Of the heat in those grains, tunnelling aside, half is carried below 43 cm⁻¹ and nine tenths below 362, and the lowest three branches carry 59%. Tunnelling isn't calculated again for the mean values without four-phonon scattering and with one isotope of each element, but is held at 0.52 W/(m K).", "By the fitted force constants, the lowest optical mode at Γ is 48 cm⁻¹, moving the atoms mostly along c, with 40% of its kinetic energy on Bi, 39% on I and 21% on O (11% on O2); and the lowest mode of the waves that double the cell, at q = (0, 1/2, 0), is 27 cm⁻¹, moving the atoms mostly along c, with 84% of its kinetic energy on Bi. Under 40 cm⁻¹ the fit can be off by tens of cm⁻¹, and can hide a weak instability. A mode can be low because its atoms are heavy, so these shares needn't show which atom is held most loosely.", "At 600 K its phonons are strongly damped. Heat then also shifts their frequencies, which is left out, and can change the value by a third or more.", "A separate calculation of its harmonic spectrum, by frozen waves, found no imaginary mode at its own wavevectors."]}, "run_times": {"this_property": ["Drawing of randomly displaced supercells: 2 s on 4 vCPUs (AMD EPYC).", "r²SCAN+rVV10 single point, 70 runs: from 8 s (72 atoms, 3 k-points) to 40 s (120 atoms, 6 k-points) on 16 vCPUs (AMD EPYC), summing to 23 min.", "r²SCAN+rVV10 single point, 4 runs (72 atoms, 2 k-points): 16 to 20 s each on 4 vCPUs (AMD EPYC), summing to 69 s.", "r²SCAN DFPT permittivity and Born charges with their ground state (24 atoms, 24 k-points, further k-points of its own for the field's response): 59 s on 16 vCPUs (Intel Xeon).", "phono3py and FourPhonon, phonon Boltzmann transport with three-phonon scattering and randomly sampled four-phonon processes, after a fit of force constants to given forces (24 atoms, 315 three-phonon q-points): 6.2 min on 16 vCPUs (AMD EPYC).", "Together these used 8.0 vCPU-hours."]}}